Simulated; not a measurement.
{"formula": "Ba2SrGa2", "space_group": "Immm", "property": "plasma frequency and Fermi velocity", "method": {"name": "r²SCAN", "program": "The DFT code and BoltzTraP2 26.3.1", "known_error": "In our tests on 28 metals, its plasma frequencies missed the measured ones by 13% in the median and were mostly too high, most of all in the magnets Fe and FeSn, at 1.7 and 2.6 times the measured."}, "notes": ["BoltzTraP2 interpolated the bands from 195 irreducible k-points. The sums over the Fermi surface are at 300 K, without spin–orbit coupling. The plasma frequency is Drude's, unscreened. All electrons are taken to have one mean free path λ, which isn't calculated. Correlations that make electrons heavier are left out."], "structure": {"cell": {"a": 5.656, "b": 7.339, "c": 8.706}, "sites": [["Ba", "4i", 0, 0, 0.2867], ["Sr", "2b", 0, 0.5, 0.5], ["Ga", "4g", 0, 0.3273, 0]], "relaxed_in": "r²SCAN", "starting_structure": "a calculated one from the Alexandria database"}, "values": {"plasma_frequency_eV": 2.26, "rms_fermi_velocity_1e5_m_per_s": 3.64, "resistivity_times_mean_free_path_1e-16_ohm_m2": 36.8, "lowest_plasma_frequency_eV": 2.16, "highest_plasma_frequency_eV": 2.31, "resistivity_times_mean_free_path_along_best_axis_1e-16_ohm_m2": 34.9, "resistivity_times_mean_free_path_along_worst_axis_1e-16_ohm_m2": 38.4}, "ground_state": {"method": "r²SCAN", "program": "dft", "energy_above_hull_meV_per_atom": 57, "magnetic_order": "none"}, "notes_on_the_results": {"notes": ["The plasma frequency is 2.31 eV along a, 2.31 along c and 2.16 along b, with a root mean square of 2.26. On their own k-mesh, these sums have 0.53 states per eV and atom at the Fermi level.", "The resistivity times λ is 34.9 × 10⁻¹⁶ Ω m² along a, 37.2 along c and 38.4 along b, with a harmonic mean of 36.8."]}, "run_times": {"this_property": ["r²SCAN single point with band energies, 2 runs (5 atoms, 288 k-points): 12 s (bands at 74 k-points) and 24 s (bands at 195 k-points) on 4 vCPUs (AMD EPYC).", "r²SCAN single point with band energies (5 atoms, 288 k-points, bands at 320 k-points): 10 s on 16 vCPUs (AMD EPYC).", "BoltzTraP2, band interpolation and Boltzmann transport, 2 runs (5 atoms, 4 bands): 3 s (74 irreducible k-points) and 3 s (195 irreducible k-points) on 4 vCPUs (Intel Xeon).", "Together these used 5.5 vCPU-minutes."]}}